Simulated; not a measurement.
{"what": "the Si 2p and O 1s XPS lines at a defect", "defect": "a vacancy of Si", "place": "2.1 Å into the Si from interface 1, stretched Si(001) under SiO₂", "stack": "SiO₂ on stretched Si(001)", "series": ["XPS lines: the vacancy at site 95 in a stack of SiO₂ on Si(001) (model 3), and in stacks of the same bonding, by the stack's biaxial strain"], "model": "The clean cell has 208 atoms and is 11.1 × 11.1 Å in the plane. It repeats 18 Å of Si and 12 Å of amorphous SiO₂, with no vacuum. In the plane the Si is stretched by 1.5% from r²SCAN's lattice constant (a = 5.444 Å), and the oxide with it. The film is one small, fully bonded network of about 2.1 g/cm³, which stands in for the glass. The channel's atoms with one, two and three bonds to O number 2, 5 and 2 at interface 1, and 2, 5 and 0 at interface 2. The cell has the bonds of a model of SiO₂ on Si(001). That is one of 48 networks that were annealed by switching bonds under a model of springs, with six H atoms on chosen sorts of site. The learned potential PET-MAD relaxed the lowest, and r²SCAN chose among eight for a low energy, a clean gap, a small field in the channel and a usual density. The cell was aged until 47 anneals and pushes with PET-MAD proposed nothing that r²SCAN put 0.01 eV lower. r²SCAN then relaxed its atoms and its period. A real interface has many local structures, and this is only one. The disorder of so small a cell leaves a built-in field of about 0.5 V/nm in the film, in HSE06, which shifts its levels with depth.", "method": "XPS binding energies by ΔSCF in VASP 6.6.1, with plane waves to 420 eV and PAW potentials, in the screened hybrid HSE06, the meta-GGA r²SCAN and the GGA PBEsol, each self-consistent. A binding energy is the total energy with one core electron taken from one atom, less the ground state's, with the atoms held. The valence electrons relax about the hole. The hole is spherical and has no spin, and the other core electrons are frozen, so there are no multiplets, spin–orbit splittings, satellites or widths. The structures were relaxed beforehand in our DFT code's HSE06. The runs have the one k-point (¼, ¼, ¼). The electron leaves the cell, and the hole's periodic images are removed by this study's own solution of Komsa and Pasquarello's model, with the layers' calculated optical permittivities. That leaves a lone hole at its nearest interface, with the thick layer on each side going on for ever, and with any layer of under 8.5 Å between them as it is. No layer has free carriers. The defect has the lowest form that a search found near its site, from starts that were built by rule or proposed by learned potentials. It's named as it was built, and its bonds show what it became. Only a few of the added and near atoms have a hole. Most near ones were picked for a bond to an added atom or for the largest change of their potential in our DFT code, so they aren't typical. Each charge has the spin that a search for lower electronic states found in our DFT code, and keeps it with the hole. Of the charges that stayed at the defect, those given are up to three that HSE06 has lowest as the Fermi level crosses the gap of Si, with the one at its top, and the neutral one of a bare O vacancy. None under −4 was tried, and those over +4 only for some impurities and added protons. The defect's own images are removed by that model too, with static permittivities, and its cell is lined up with the clean stack at the far atoms. The PAW files are H, O and Si_GW. VASP's warning from BRMIX comes once, as a charged cell's run starts from neutral atoms' densities, and is harmless there. Where mixing didn't settle, a run went on by direct minimisation, and any error from FEXCP is that first try's.", "known_errors": "Against measurements, this study's HSE06 values (r²SCAN's at metals) were off on average by 0.32 eV (28.4%) in 55 shifts of atoms at interfaces or defects (with the right sign in 50 of the 51 of 0.3 eV or more), 0.33 eV (12.1%) in 16 shifts between layers (with the right sign in 16 of the 16 of 0.3 eV or more) and 0.42 eV (42% of a typical shift of 1 eV) in 38 lines counted from another element's or from a metal's Fermi level. Our marks are 25% with nine right signs in ten for each of the first two groups, and 0.5 eV for the third. By those, the first misses. Without GeO₂'s values, whose miss led us to change Ge's PAW file, the first group was 0.29 eV (26.6%) off, and the first misses. 49 more measured values have no calculated one. A measured peak's assignment to a bonding is itself often inferred, and some were measured on another shell, as Ga's and Ge's 3d. Of the shifts in the first two groups, Si's 36 were 0.20 eV (10.8%) off; O's 12 were 0.50 eV (32.1%) off. As a test of the frozen core, HSE06's shifts between gas molecules were set against all-electron ΔSCF in PySCF: Si 2p was, on average over 5 shifts, 0.26 eV (12%) too large; O 1s was, on average over 15 shifts, 0.02 eV (1%) off. In r²SCAN, a cell of twice the area moved six shifts in three clean stacks by up to 0.04 eV (4% of a shift of 1 eV), and a 4 × 4 mesh of k-points by up to 0.01. A shift between two layers includes this model's interface dipole. Its error can only be judged from the band offsets, which have the functional's own error too. Over this study's defects the size checks average 0.02, 0.03 and 0.07 eV at charges 0, ±1 and ±2 (about 9, 3 and 6% of the initial-state changes), though far-reaching forms have none. At ±3 and ±4, where few have one, the correction for the defect's images averages 0.4 eV (25%). No higher charge has one, so those are the least sure. ", "notes": ["With the defect in charge +1, a neighbouring Si has moved into the vacant site; O208 lies 2.6 Å from its own site in the clean stack; Si98 has moved onto the site of Si95.", "With the defect in charge 0, a neighbouring Si has moved into the vacant site; O208 lies 2.1 Å from its own site in the clean stack.", "With the defect in charge −1, a neighbouring Si has moved into the vacant site; O208 lies 2.3 Å from its own site in the clean stack.", "The Fermi levels given are this cell's. With the changes of HSE06's energies in a cell of twice the area, another charge is the lowest over 14% of the gap.", "An unpaired electron splits the lines of the atoms that it lies on, and the values are of the mean.", "No value is given where the hole pulls an empty level under the filled ones, and draws electrons into it, which sudden photoemission need not do. That is so in r²SCAN and PBEsol for Si90 in charge +1."], "conventions": "A shift is positive where the binding energy is higher, and counts from a layer's mean line in the clean stack: Si 2p from that of the Si and O 1s from that of the amorphous SiO₂. A mean line is that of the layer's regular inner atoms, with their mean initial state and the mean screening of up to three of them. A shift's initial-state part is that of the core's Kohn–Sham level in the ground state, and its final-state part is the rest, which comes from how the hole is screened. Each binding energy is calculated as a difference from the same line in a gas, and put on an absolute scale by the measured Si 2p at 107.3 eV in SiH₄ (as given in Ozaki, arXiv:1607.05544, 2016) and O 1s at 539.9 eV in H₂O (as given in Huang, J. Chem. Theory Comput., 20, 7990, 2024). A shift uses no measured value. The valence edge of Si is its bulk's, at the layer's middle in the clean stack, in each functional's own bands, and a crystal's includes spin–orbit coupling. Its distance from this cell's last filled level is our DFT code's, with r²SCAN's for PBEsol. A measurement from the Fermi level is higher by that level's height over the edge. An IAO charge is an atom's charge in our DFT code's intrinsic atomic orbitals, in HSE06, without the hole. Atoms keep their numbers in the clean stack. A depth counts from the plane that divides two layers, which an interface's own atoms can lie on either side of. Both interfaces are stretched Si(001) under SiO₂. Added atoms follow the last. A change is an atom's binding energy with the defect, less its own in the clean stack. Places in Å count from the defect's centre, with z across the layers. A size check is what a cell of twice the area, relaxed again, would add to a line's initial-state part, going by the potential at that atom in our DFT code's HSE06. The values don't include it.", "mean_lines_of_the_clean_stack": [{"line": "Si 2p", "layer": "Si", "inner_atoms": 72, "of_which_a_hole_counts_in_the_mean": 1, "shift_eV": "the zero", "Si 2p binding energy from the valence edge of Si, eV": {"HSE06": 99.3, "r²SCAN": 99.43, "PBEsol": 99.75}, "standard_deviation_of_their_initial_state_shifts_in_PBEsol_eV": 0.08, "slope_of_the_layer's_initial_state_shifts_along_z_in_PBEsol_eV_per_nm": -0.02, "part of the line that is screening by the other layers, in the continuum model, eV": 0.02}, {"line": "Si 2p", "layer": "amorphous SiO₂", "inner_atoms": 16, "of_which_a_hole_counts_in_the_mean": 3, "shift_eV": {"HSE06": 4.2, "r²SCAN": 4.31, "PBEsol": 3.92}, "Si 2p binding energy from the valence edge of Si, eV": {"HSE06": 103.5, "r²SCAN": 103.74, "PBEsol": 103.68}, "standard_deviation_of_their_initial_state_shifts_in_PBEsol_eV": 0.25, "slope_of_the_layer's_initial_state_shifts_along_z_in_PBEsol_eV_per_nm": 0.74, "part of the line that is screening by the other layers, in the continuum model, eV": -0.21}, {"line": "O 1s", "layer": "amorphous SiO₂", "inner_atoms": 26, "of_which_a_hole_counts_in_the_mean": 3, "shift_eV": "the zero", "O 1s binding energy from the valence edge of Si, eV": {"HSE06": 532.43, "r²SCAN": 532.73, "PBEsol": 532.91}, "standard_deviation_of_their_initial_state_shifts_in_PBEsol_eV": 0.16, "slope_of_the_layer's_initial_state_shifts_along_z_in_PBEsol_eV_per_nm": 0.74, "part of the line that is screening by the other layers, in the continuum model, eV": -0.24}], "the_same_atoms_in_the_clean_stack": [{"atom": "Si84", "place": "3.5 Å into the Si from interface 1", "bonds_angstrom": {"Si79": 2.334, "Si92": 2.365, "Si95": 2.371, "Si76": 2.396}, "iao_charge": 0.0, "Si 2p shift, eV": {"HSE06": 0.03, "r²SCAN": 0.03, "PBEsol": 0.03}, "parts_of_PBEsol's_shift_eV": {"initial_state": -0.01, "final_state": 0.04}}, {"atom": "O208", "place": "0.3 Å into the Si from interface 1", "bonds_angstrom": {"Si99": 1.646, "Si98": 1.656}, "bond_angles_degrees": [142], "iao_charge": -0.88, "O 1s shift, eV": {"HSE06": -1.37, "r²SCAN": -1.35, "PBEsol": -1.34}, "parts_of_PBEsol's_shift_eV": {"initial_state": 0.09, "final_state": -1.43}}, {"atom": "Si90", "place": "2.0 Å into the Si from interface 1", "bonds_angstrom": {"O108": 1.683, "Si98": 2.326, "Si81": 2.397, "Si82": 2.404}, "iao_charge": 0.47, "Si 2p shift, eV": {"HSE06": 0.73, "r²SCAN": 0.73, "PBEsol": 0.64}, "parts_of_PBEsol's_shift_eV": {"initial_state": 0.33, "final_state": 0.31}}], "with_the_defect": [{"charge": "+1", "net_spin_moment_mu_B": 1, "hirshfeld_spins_in_dft's_HSE06": {"Si99": 0.57}, "Fermi levels at which our DFT code's HSE06 has it lowest of the charges that stayed at the defect, in eV over the valence edge of Si where that layer comes nearest, in a gap of 0.88 eV": [0.0, 0.46], "place": "2.1 Å into the Si from interface 1", "new_bonds_angstrom": {"Si84–O208": 1.66, "Si85–Si98": 2.4, "Si90–O107": 1.87, "Si98–Si103": 2.4}, "broken_bonds_angstrom": {"Si90–Si98": 4.7, "Si99–O208": 3.47}, "atoms_with_a_hole": [{"atom": "Si84", "which": "2.4 Å from the defect's centre", "place": "3.5 Å into the Si from interface 1", "bonds_angstrom": {"O208": 1.655, "Si92": 2.33, "Si76": 2.359, "Si79": 2.389}, "iao_charge": 0.56, "Si 2p shift, eV": {"HSE06": 1.24, "r²SCAN": 1.24, "PBEsol": 1.09}, "parts_of_PBEsol's_shift_eV": {"initial_state": 0.8, "final_state": 0.29}, "change_eV": {"HSE06": 1.21, "r²SCAN": 1.21, "PBEsol": 1.06}, "parts_of_PBEsol's_change_eV": {"initial_state": 0.8, "final_state": 0.26}, "size_check_eV": -0.01}, {"atom": "O208", "which": "1.1 Å from the defect's centre", "place": "2.3 Å into the Si from interface 1", "bonds_angstrom": {"Si98": 1.632, "Si84": 1.655}, "bond_angles_degrees": [146], "iao_charge": -0.89, "O 1s shift, eV": {"HSE06": -1.13, "r²SCAN": -1.14, "PBEsol": -1.17}, "parts_of_PBEsol's_shift_eV": {"initial_state": 0.41, "final_state": -1.58}, "change_eV": {"HSE06": 0.24, "r²SCAN": 0.21, "PBEsol": 0.17}, "parts_of_PBEsol's_change_eV": {"initial_state": 0.33, "final_state": -0.16}, "size_check_eV": -0.04}, {"atom": "Si90", "which": "4.8 Å from the defect's centre", "place": "2.2 Å into the Si from interface 1", "bonds_angstrom": {"O108": 1.676, "O107": 1.869, "Si82": 2.378, "Si81": 2.384}, "iao_charge": 0.92, "Si 2p shift, eV": {"HSE06": 2.67}, "change_eV": {"HSE06": 1.94}, "size_check_eV": 0.04}], "near_atoms_angstrom": {"Si98": [0.32, -0.49, 0.53], "O208": [-1.04, 0.05, -0.2], "O203": [-0.04, -1.59, 1.7], "Si84": [-1.69, 1.02, -1.37], "Si85": [1.35, -1.72, -1.25], "Si103": [1.34, 1.34, 1.68], "Si79": [-0.2, 2.35, -2.67], "Si96": [2.63, 2.47, 0.03], "Si80": [2.61, -0.35, -2.7], "Si123": [0.72, -2.25, 2.98], "Si105": [-0.27, 2.74, 2.71], "Si92": [-3.02, 2.45, -0.1], "Si77": [-0.18, -3.05, -2.59], "Si76": [-2.96, -0.39, -2.78], "O152": [1.95, -1.26, 3.42], "Si87": [1.17, 3.76, -1.33], "Si94": [2.78, -3.22, -0.15], "Si90": [-3.28, -3.43, -0.13]}, "PBEsol's initial-state changes of the near atoms' lines, with no hole, eV": {"Si98 2p": 0.64, "O208 1s": 0.33, "O203 1s": 0.43, "Si84 2p": 0.8, "Si85 2p": 0.02, "Si103 2p": 0.07, "Si79 2p": 0.37, "Si96 2p": 0.42, "Si80 2p": 0.22, "Si123 2p": 0.35, "Si105 2p": 0.25, "Si92 2p": 0.2, "Si77 2p": 0.39, "Si76 2p": 0.16, "O152 1s": 0.25, "Si87 2p": 0.31, "Si94 2p": 0.21}}, {"charge": "0", "net_spin_moment_mu_B": 0, "Fermi levels at which our DFT code's HSE06 has it lowest of the charges that stayed at the defect, in eV over the valence edge of Si where that layer comes nearest, in a gap of 0.88 eV": [0.47, 0.63], "place": "2.1 Å into the Si from interface 1", "new_bonds_angstrom": {"Si85–Si98": 2.41, "Si90–O208": 1.63, "Si98–Si103": 2.53}, "broken_bonds_angstrom": {"Si90–Si98": 3.2, "Si99–O208": 3.63}, "atoms_with_a_hole": [{"atom": "Si84", "which": "2.1 Å from the defect's centre", "place": "3.4 Å into the Si from interface 1", "bonds_angstrom": {"Si79": 2.364, "Si92": 2.366, "Si76": 2.4}, "bond_angles_degrees": [100, 102, 105], "iao_charge": -0.11, "Si 2p shift, eV": {"HSE06": -0.41, "r²SCAN": -0.42, "PBEsol": -0.35}, "parts_of_PBEsol's_shift_eV": {"initial_state": -0.29, "final_state": -0.06}, "change_eV": {"HSE06": -0.44, "r²SCAN": -0.45, "PBEsol": -0.38}, "parts_of_PBEsol's_change_eV": {"initial_state": -0.29, "final_state": -0.09}, "size_check_eV": 0.0}, {"atom": "O208", "which": "2.2 Å from the defect's centre", "place": "1.8 Å into the Si from interface 1", "bonds_angstrom": {"Si90": 1.629, "Si98": 1.703}, "bond_angles_degrees": [148], "iao_charge": -0.9, "O 1s shift, eV": {"HSE06": -1.9, "r²SCAN": -1.91, "PBEsol": -1.84}, "parts_of_PBEsol's_shift_eV": {"initial_state": -0.2, "final_state": -1.64}, "change_eV": {"HSE06": -0.54, "r²SCAN": -0.56, "PBEsol": -0.5}, "parts_of_PBEsol's_change_eV": {"initial_state": -0.29, "final_state": -0.21}, "size_check_eV": 0.0}, {"atom": "Si90", "which": "3.8 Å from the defect's centre", "place": "2.1 Å into the Si from interface 1", "bonds_angstrom": {"O208": 1.629, "O108": 1.66, "Si81": 2.374, "Si82": 2.431}, "iao_charge": 1.07, "Si 2p shift, eV": {"HSE06": 1.63, "r²SCAN": 1.66, "PBEsol": 1.46}, "parts_of_PBEsol's_shift_eV": {"initial_state": 0.89, "final_state": 0.57}, "change_eV": {"HSE06": 0.91, "r²SCAN": 0.93, "PBEsol": 0.82}, "parts_of_PBEsol's_change_eV": {"initial_state": 0.56, "final_state": 0.26}, "size_check_eV": 0.0}], "near_atoms_angstrom": {"Si98": [-0.19, -0.71, 0.41], "Si84": [-1.37, 0.91, -1.31], "O208": [-1.76, -1.34, 0.31], "Si103": [1.06, 1.14, 1.61], "O203": [0.18, -1.76, 1.69], "Si85": [1.21, -1.73, -1.26], "Si96": [2.42, 2.35, 0.03], "Si79": [-0.22, 2.42, -2.72], "Si80": [2.53, -0.36, -2.69], "Si92": [-2.83, 2.4, -0.19], "Si90": [-2.71, -2.63, 0.01], "Si105": [-0.31, 2.72, 2.7], "Si123": [0.83, -2.35, 3.01], "Si76": [-2.86, -0.28, -2.75], "Si77": [-0.17, -3.08, -2.66], "Si87": [1.12, 3.79, -1.35], "Si94": [2.7, -3.21, -0.16]}, "PBEsol's initial-state changes of the near atoms' lines, with no hole, eV": {"Si98 2p": 0.43, "Si84 2p": -0.29, "O208 1s": -0.29, "Si103 2p": -0.14, "O203 1s": -0.54, "Si85 2p": -0.34, "Si96 2p": 0.13, "Si79 2p": -0.05, "Si80 2p": 0.02, "Si92 2p": 0.33, "Si90 2p": 0.56, "Si105 2p": -0.06, "Si123 2p": -0.3, "Si76 2p": -0.15, "Si77 2p": -0.14, "Si87 2p": 0.03, "Si94 2p": -0.08}}, {"charge": "−1", "net_spin_moment_mu_B": 1, "hirshfeld_spins_in_dft's_HSE06": {"Si99": 0.56}, "Fermi levels at which our DFT code's HSE06 has it lowest of the charges that stayed at the defect, in eV over the valence edge of Si where that layer comes nearest, in a gap of 0.88 eV": [0.63, 0.88], "place": "2.1 Å into the Si from interface 1", "new_bonds_angstrom": {"Si84–Si98": 2.63, "Si85–Si98": 2.4, "Si90–O208": 1.62, "Si98–Si103": 2.55}, "broken_bonds_angstrom": {"Si90–Si98": 3.23, "Si99–O208": 3.44}, "atoms_with_a_hole": [{"atom": "Si84", "which": "2.1 Å from the defect's centre", "place": "3.4 Å into the Si from interface 1", "bonds_angstrom": {"Si79": 2.364, "Si92": 2.365, "Si76": 2.403, "Si98": 2.626}, "iao_charge": -0.11, "Si 2p shift, eV": {"HSE06": -0.89, "r²SCAN": -0.87, "PBEsol": -0.74}, "parts_of_PBEsol's_shift_eV": {"initial_state": -0.69, "final_state": -0.05}, "change_eV": {"HSE06": -0.92, "r²SCAN": -0.9, "PBEsol": -0.78}, "parts_of_PBEsol's_change_eV": {"initial_state": -0.69, "final_state": -0.09}, "size_check_eV": 0.01}, {"atom": "O208", "which": "2.2 Å from the defect's centre", "place": "1.9 Å into the Si from interface 1", "bonds_angstrom": {"Si90": 1.62, "Si98": 1.694}, "bond_angles_degrees": [154], "iao_charge": -0.9, "O 1s shift, eV": {"HSE06": -2.43, "r²SCAN": -2.41, "PBEsol": -2.27}, "parts_of_PBEsol's_shift_eV": {"initial_state": -0.68, "final_state": -1.59}, "change_eV": {"HSE06": -1.06, "r²SCAN": -1.06, "PBEsol": -0.92}, "parts_of_PBEsol's_change_eV": {"initial_state": -0.76, "final_state": -0.16}, "size_check_eV": 0.03}, {"atom": "Si90", "which": "3.8 Å from the defect's centre", "place": "2.1 Å into the Si from interface 1", "bonds_angstrom": {"O208": 1.62, "O108": 1.661, "Si81": 2.372, "Si82": 2.422}, "iao_charge": 1.07, "Si 2p shift, eV": {"HSE06": 1.21, "r²SCAN": 1.25, "PBEsol": 1.11}, "parts_of_PBEsol's_shift_eV": {"initial_state": 0.51, "final_state": 0.6}, "change_eV": {"HSE06": 0.48, "r²SCAN": 0.52, "PBEsol": 0.47}, "parts_of_PBEsol's_change_eV": {"initial_state": 0.18, "final_state": 0.29}, "size_check_eV": 0.01}], "near_atoms_angstrom": {"Si98": [-0.17, -0.71, 0.39], "Si84": [-1.38, 0.92, -1.27], "O208": [-1.7, -1.43, 0.24], "Si103": [1.08, 1.14, 1.61], "O203": [0.19, -1.73, 1.7], "Si85": [1.24, -1.74, -1.27], "Si96": [2.45, 2.34, 0.03], "Si79": [-0.21, 2.41, -2.7], "Si80": [2.56, -0.36, -2.68], "Si92": [-2.9, 2.34, -0.14], "Si90": [-2.7, -2.68, -0.01], "Si105": [-0.3, 2.72, 2.69], "Si123": [0.85, -2.35, 3.0], "Si76": [-2.86, -0.3, -2.72], "Si77": [-0.16, -3.1, -2.65], "Si87": [1.14, 3.78, -1.35], "Si94": [2.73, -3.22, -0.17]}, "PBEsol's initial-state changes of the near atoms' lines, with no hole, eV": {"Si98 2p": 0.06, "Si84 2p": -0.69, "O208 1s": -0.76, "Si103 2p": -0.52, "O203 1s": -0.9, "Si85 2p": -0.68, "Si96 2p": -0.22, "Si79 2p": -0.33, "Si80 2p": -0.33, "Si92 2p": -0.3, "Si90 2p": 0.18, "Si105 2p": -0.4, "Si123 2p": -0.6, "Si76 2p": -0.46, "Si77 2p": -0.41, "Si87 2p": -0.26, "Si94 2p": -0.41}}], "agreement_of_the_functionals_on_the_changes": {"margin": 0.1, "all methods": {"on_each_atom's_sign": {"agree": 8, "disagree": 0}, "on_each_pair's_order": {"agree": 27, "disagree": 0, "too_close_to_tell": 1}}, "r²SCAN against HSE06": {"on_each_atom's_sign": {"agree": 8, "disagree": 0}, "on_each_pair's_order": {"agree": 27, "disagree": 0, "too_close_to_tell": 1}, "mean_difference": 0.0025, "mean_absolute_difference_as_percent_of_the_mean_size": 2.4, "mean_absolute_difference_in_changes_between_atoms_as_percent_of_their_mean_size": 2.7}, "PBEsol against HSE06": {"on_each_atom's_sign": {"agree": 8, "disagree": 0}, "on_each_pair's_order": {"agree": 27, "disagree": 0, "too_close_to_tell": 1}, "mean_difference": 0.0075, "mean_absolute_difference_as_percent_of_the_mean_size": 12.1, "mean_absolute_difference_in_changes_between_atoms_as_percent_of_their_mean_size": 12.6}}, "median minutes for one hole on 32 CPUs, with each functional starting from the last one's orbitals": {"PBEsol": 2.8, "r²SCAN": 3.5, "HSE06": 10.4}, "run_times": ["single points of the ground state in VASP, in PBEsol, then r²SCAN, then HSE06, 4 runs (207 to 208 atoms): 1,031 to 2,714 s each on 32 vCPUs (AMD EPYC, Intel Xeon).", "single points with a core hole in VASP, in PBEsol, then r²SCAN, then HSE06, 19 runs (207 to 208 atoms): 644 to 1,947 s each on 32 vCPUs (AMD EPYC, Intel Xeon)."]}